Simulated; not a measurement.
{"formula": "La2IrAg", "space_group": "P2_1/m", "property": "optical response and colour of a metal", "method": {"name": "r²SCAN", "program": "dft", "known_error": "In our tests on 21 metals, its reflectance near 633 nm missed the measured one by 4 percentage points in the median, but by 19 to 28 in copper, TiN and AuAl₂, and in an earlier test by 38 in VN."}, "notes": ["The spectrum is that of independent particles, without local fields or spin–orbit coupling. The free electrons' damping isn't calculated, but taken as 0.1 eV. The transitions between bands are smeared by 0.1 eV, and their lifetimes, which would smooth peaks and dips, are left out.", "A reflectance is a flat surface's at normal incidence, and the colour is that of its mirror reflection in daylight. They and ε are means over polarisations. The film is free-standing and has that mean ε, and the sunlight is AM1.5G. The sphere is far smaller than the wavelength, and a value for a range is a mean over photon energy. The dip is the lowest clear local minimum from 390 to 750 nm, and its place is only rough.", "r²SCAN puts the filled d bands of Ag too high, so any transitions from them begin too low, in a true metal by some tenths of an eV. r²SCAN misplaces the f levels of La, so the transitions from or to them are unreliable.", "The lowest plasmon is taken as the first energy at which ε₁ rises through zero with an ε₂ under 2, or under 5 if that zero is sharp. The strongest peak of energy loss can lie far higher. Over 8 eV ε₁ often grazes zero, so the plasmon can be many eV wide, and another zero could have counted. Its energy hasn't been tested against measurement."], "caution": "The crystal's structure or ground state is in some doubt; see the notes after the results.", "values": {"unscreened_plasma_energy_of_free_electrons_eV": 3.5, "least_unscreened_plasma_energy_over_polarisations_eV": 3.06, "polarisation_of_plasmon_and_onset": "in the direction in which the crystal conducts best", "lowest_plasmon_eV": 11.45, "interband_onset_eV": null, "reflectance_percent": {"450 nm": 51, "550 nm": 49, "633 nm": 48, "650 nm": 47}, "permittivity_at_633_nm": {"ε1": 3.5, "ε2": 17}, "dip_in_reflectance": {"wavelength_nm": 720, "reflectance_percent": 46}, "interband_ε2": {"0.5 eV": 78, "0.75 eV": 38, "1 eV": 21, "1.25 eV": 16, "1.5 eV": 15, "2 eV": 17, "3 eV": 13, "5 eV": 7.5}, "colour_CIELAB": {"L*": 76, "a*": -1, "b*": -2, "C*": 3}, "sunlight_absorbed_by_an_opaque_piece_percent": 44, "daylight_through_a_10_nm_film_percent": 26, "width_of_hyperbolic_range_eV": 0.0, "absorption_of_a_small_sphere_in_water_um2_per_um3": {"400 to 700 nm": 16, "700 to 1350 nm": 8.0}, "mean_interband_ε2_from_800_to_2500_nm": 29}, "structure": {"cell": {"a": 6.168, "b": 4.476, "c": 8.37, "beta": 111.3}, "sites": [["La", "2e", 0.2174, 0.25, 0.1577], ["La", "2e", 0.2463, 0.25, 0.726], ["Ir", "2e", 0.6978, 0.25, 0.0427], ["Ag", "2e", 0.6538, 0.25, 0.5355]], "relaxed_in": "r²SCAN", "starting_structure": "a guess, made by putting other elements into another crystal's structure, and relaxing or resizing it with learned potentials"}, "ground_state": {"method": "r²SCAN", "program": "dft", "energy_above_hull_meV_per_atom": 0, "magnetic_order": "none"}, "notes_on_the_results": {"notes": ["The free electrons' plasma energy is 3.50 eV (4.1 along b, 3.2 at 26° from a and 3.1 at 47° from c). The plasmon is given for light polarised in the direction in which the crystal conducts best. That polarisation's ε₁ first rises through zero at 1.59 eV, but with an ε₂ of 16 that is too damped to count as a plasmon. The lowest zero that is sharp, or has little loss, is the plasmon at 11.45 eV.", "Up to 8 eV, the mean ε₂ of the transitions between bands has a local peak of 17 at 2.3 eV. For light polarised in the direction in which the crystal conducts best, the ε₂ of the transitions between bands is already over 1 at 0.3 eV, the lowest energy that is looked at, so no onset is given. A clear window, in which it stays under 1 just above the plasmon, is looked for only where the plasmon lies under 5 eV.", "At 633 nm, depending on the polarisation, the reflectance runs from 44 to 51%, a contrast of 7 points.", "The absorption of a small sphere of it in water has no strong, clear peak between 0.5 and 5 eV, but rises to 66 μm² per μm³ by 5 eV. The sphere's plasmon needs ε₁ near −3.5 and a small ε₂.", "From 2.22 eV to 2.87 eV, ε₁ is negative for one polarisation and positive for another, and that is the widest of several such stretches. But to count as hyperbolic it has to be larger in size than ε₂ in both, and no such range is 0.05 eV wide. Within that stretch it comes nearest at 2.54 eV, where ε is −2.9 + 16i nearly perpendicular to the bc plane and 3.0 + 17i at 3° from c.", "The remaining notes are on the crystal's structure and ground state.", "Learned potentials relaxed some other structures of this formula and put them higher, and DFT didn't calculate them, so one may still be lower."]}, "run_times": {"this_property": ["r²SCAN single point with independent-particle optics (8 atoms, 270 k-points, 135-point k-mesh for the optics, 178 bands, k·p interpolation between the k-points): 2.9 min on 4 vCPUs (AMD EPYC)."]}}